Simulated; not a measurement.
{"formula": "La2Zn2N3", "space_group": "C2/m", "property": "plasma frequency and Fermi velocity", "method": {"name": "r²SCAN", "program": "The DFT code and BoltzTraP2 26.3.1", "known_error": "In our tests on 28 metals, its plasma frequencies missed the measured ones by 13% in the median and were mostly too high, most of all in the magnets Fe and FeSn, at 1.7 and 2.6 times the measured."}, "notes": ["BoltzTraP2 interpolated the bands from 516 irreducible k-points. The sums over the Fermi surface are at 300 K, without spin–orbit coupling. The plasma frequency is Drude's, unscreened. All electrons are taken to have one mean free path λ, which isn't calculated. Correlations that make electrons heavier are left out."], "structure": {"cell": {"a": 11.689, "b": 3.525, "c": 5.268, "beta": 100.49}, "sites": [["La", "4i", 0.3487, 0, 0.7854], ["Zn", "4i", 0.0839, 0, 0.7035], ["N", "2a", 0, 0, 0], ["N", "4i", 0.3141, 0, 0.2758]], "relaxed_in": "r²SCAN", "starting_structure": "a calculated one from the Alexandria database"}, "values": {"plasma_frequency_eV": 2.85, "rms_fermi_velocity_1e5_m_per_s": 5.64, "resistivity_times_mean_free_path_1e-16_ohm_m2": 35.0, "lowest_plasma_frequency_eV": 1.43, "highest_plasma_frequency_eV": 4.44, "resistivity_times_mean_free_path_along_best_axis_1e-16_ohm_m2": 14.6, "resistivity_times_mean_free_path_along_worst_axis_1e-16_ohm_m2": 135}, "ground_state": {"method": "r²SCAN", "program": "dft", "energy_above_hull_meV_per_atom": 0, "magnetic_order": "none"}, "notes_on_the_results": {"notes": ["The plasma frequency is 4.44 eV at 2° from c, 1.63 at 2° from the normal to the bc plane and 1.43 along b, with a root mean square of 2.85. On their own k-mesh, these sums have 0.15 states per eV and atom at the Fermi level.", "The resistivity times λ is 14.6 × 10⁻¹⁶ Ω m² along c, 105 normal to the bc plane and 135 along b, with a harmonic mean of 35.0."]}, "run_times": {"this_property": ["r²SCAN single point with band energies, 3 runs (7 atoms, 432 k-points): from 10 s (bands at 205 k-points) to 13 s (bands at 516 k-points) on 16 vCPUs (AMD EPYC), summing to 33 s.", "BoltzTraP2, band interpolation and Boltzmann transport, 2 runs (7 atoms, 1 band): 2 s (205 irreducible k-points) and 3 s (516 irreducible k-points) on 4 vCPUs (AMD EPYC).", "Together these used 9.1 vCPU-minutes."]}}